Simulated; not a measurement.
{"formula": "PtAg3Au12", "space_group": "P4/mmm", "property": "optical response and colour of a metal", "method": {"name": "r²SCAN", "program": "dft", "known_error": "In our tests on 21 metals, its reflectance near 633 nm missed the measured one by 4 percentage points in the median, but by 19 to 28 in copper, TiN and AuAl₂, and in an earlier test by 38 in VN."}, "notes": ["The spectrum is that of independent particles, without local fields or spin–orbit coupling. The free electrons' damping isn't calculated, but taken as 0.1 eV. The transitions between bands are smeared by 0.1 eV, and their lifetimes, which would smooth peaks and dips, are left out.", "A reflectance is a flat surface's at normal incidence, and the colour is that of its mirror reflection in daylight. They and ε are means over polarisations. The film is free-standing and has that mean ε, and the sunlight is AM1.5G. The sphere is far smaller than the wavelength, and a value for a range is a mean over photon energy.", "r²SCAN puts the filled d bands of Au too high, so any transitions from them begin too low, in a true metal by some tenths of an eV.", "The lowest plasmon is taken as the first energy at which ε₁ rises through zero with an ε₂ under 2, or under 5 if that zero is sharp."], "values": {"unscreened_plasma_energy_of_free_electrons_eV": 7.04, "least_unscreened_plasma_energy_over_polarisations_eV": 6.98, "polarisation_of_plasmon_and_onset": "none, as they are those of the mean ε", "lowest_plasmon_eV": null, "interband_onset_eV": null, "reflectance_percent": {"450 nm": 47, "550 nm": 60, "633 nm": 75, "650 nm": 77}, "permittivity_at_633_nm": {"ε1": -11, "ε2": 6.6}, "interband_ε2": {"0.5 eV": 61, "0.75 eV": 26, "1 eV": 11, "1.25 eV": 6.9, "1.5 eV": 6.5, "2 eV": 5.9, "3 eV": 7.5, "5 eV": 4.7}, "plasmonic_quality_−ε1/ε2_at_633_nm": 1.7, "colour_CIELAB": {"L*": 83, "a*": 6, "b*": 14, "C*": 15}, "sunlight_absorbed_by_an_opaque_piece_percent": 24, "daylight_through_a_10_nm_film_percent": 46, "width_of_hyperbolic_range_eV": 0.0, "absorption_of_a_small_sphere_in_water_um2_per_um3": {"400 to 700 nm": 30, "700 to 1350 nm": 2.2}, "mean_interband_ε2_from_800_to_2500_nm": 17}, "structure": {"cell": {"a": 4.112, "c": 16.375}, "sites": [["Pt", "1a", 0, 0, 0], ["Ag", "1b", 0, 0, 0.5], ["Ag", "2g", 0, 0, 0.2475], ["Au", "1c", 0.5, 0.5, 0], ["Au", "1d", 0.5, 0.5, 0.5], ["Au", "2h", 0.5, 0.5, 0.2484], ["Au", "4i", 0, 0.5, 0.1227], ["Au", "4i", 0, 0.5, 0.374]], "relaxed_in": "r²SCAN", "starting_structure": "a calculated one from the Alexandria database"}, "ground_state": {"method": "r²SCAN", "program": "dft", "energy_above_hull_meV_per_atom": 9, "magnetic_order": "none"}, "notes_on_the_results": {"notes": ["The free electrons' plasma energy is 7.04 eV (7.0 across c and 7.2 along c). The mean ε₁ first rises through zero at 5.58 eV, but with an ε₂ of 4.1 that is too damped to count as a plasmon. With such a loss a zero counts only if its width is under a fifth of its energy, and this one's width is more than that energy. The mean ε has no plasmon up to 24 eV.", "Up to 8 eV, the mean ε₂ of the transitions between bands has a local peak of 8.3 at 3.3 eV. It is already over 1 at 0.3 eV, the lowest energy that is looked at, so no onset is given.", "At 633 nm, depending on the polarisation, it reflects 77% across c and 72% along c, a contrast of 5 points.", "The absorption of a small sphere of it in water has no strong, clear peak between 0.5 and 5 eV, but rises to 77 μm² per μm³ by 5 eV. The sphere's plasmon needs ε₁ near −3.5 and a small ε₂.", "From 5.54 eV to 5.60 eV, ε₁ is negative for one polarisation and positive for another. But to count as hyperbolic it has to be larger in size than ε₂ in both, and no such range is 0.05 eV wide. Within that stretch it comes nearest at 5.57 eV, where ε is −0.05 + 4.2i across c and 0.05 + 4.1i along c."]}, "run_times": {"this_property": ["r²SCAN single point with independent-particle optics (16 atoms, 256 k-points, 128-point k-mesh for the optics, 245 bands, k·p interpolation between the k-points): 7.7 min on 4 vCPUs (Intel Xeon)."]}}